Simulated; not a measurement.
{"formula": "CaCN2", "space_group": "R-3m", "property": "point defect", "of": {"defect": "interstitial Li"}, "method": {"name": "HSE06 supercell at one k-point, with the atoms held where r²SCAN left them after a search in PBEsol, and corrected for its size", "program": "VASP 6.6.1, with our DFT code for the band gap and the permittivities, and pydefect 0.10.1 for the correction", "known_error": "This sort of defect wasn't checked systematically, but donors' levels deeper than 0.1 eV were 0.3 eV from measured ones on average, and anion vacancies' 0.5 eV."}, "notes": ["Charges from +1 to −1 were calculated, in a supercell of 64 atoms whose images lie 9.8 Å apart. There, at one mean-value k-point, away from Γ, VASP relaxed seven defect structures with PBEsol, and then, with r²SCAN, the best at each charge that the defect held. A relaxation stops, often at its first step in the second functional, once it is predicted to gain under 4 meV more in the first or 8 meV in the second, and that gain is counted. One that runs out of steps may have up to 50 meV left. The size correction (after Kumagai and Oba) uses a static permittivity of 6.1 to 10.3 by axis.", "Only its likeliest places were calculated, so a lower one may have been missed. Only the nearest neighbours are listed, so longer bonds may be left out.", "The remaining notes are on the crystal's structure and ground state.", "The gap in r²SCAN is typically 20 to 30% too narrow, by our tests."], "caution": "Some of these results are doubtful; see the notes after them.", "values": {"host_band_gap_eV": 4.82, "stable_charges": [1], "further_charges_may_be_stable": true, "transition_levels": []}, "structure": {"cell": {"a": 3.683, "c": 14.795}, "sites": [["Ca", "3a", 0, 0, 0], ["C", "3b", 0, 0, 0.5], ["N", "6c", 0, 0, 0.417]], "relaxed_in": "r²SCAN", "starting_structure": "a measured one from the Crystallography Open Database"}, "ground_state": {"method": "r²SCAN", "program": "our DFT code", "energy_above_hull_meV_per_atom": 0, "magnetic_order": "none"}, "notes_on_the_results": {"notes": ["VASP then ran HSE06 on three of the defect's structures and on the perfect cell, with the atoms held. Those are the states that were stable in r²SCAN or might become so, and the hybrid hasn't tested any other charge. The valence-band top is the perfect cell's highest level, moved by r²SCAN's step from its k-point to the true top, and the gap of 4.8 eV is HSE06's by our DFT code.", "The study in r²SCAN has these doubts. A charge more negative than 0 would be unusual for this defect, and isn't counted. Whether a charge more negative than +1 is stable isn't known, since that turns on an energy that this method can't give. The hybrid ran only on its structures, so a level beside a charge of −1 isn't settled here either.", "As the Fermi level rises through the gap, the defect's charge seems to go from +1 to −1. (+1/−1) isn't settled, and came out 3.95 eV above the valence-band top and 0.87 eV below the conduction-band bottom. It takes more than one electron at once (negative U), and there the charge 0 lies 0.10 eV higher.", "Counting from the valence-band top, the study from r²SCAN's energies, in the same gap, has (+1/−1) at 3.80 eV. Not all of that study's levels are settled.", "At a charge of +1, it has 3 N at 2.06 Å and 3 C at 2.20 Å. At a charge of −1, it has 2 N at 1.91 to 1.97 Å and 2 C at 2.20 to 2.30 Å.", "At a charge of −1 the defect has more electrons than its kind usually holds. The extra electrons may be trapped on the host's atoms beside it, and no run shows whether they would be lower if trapped far away.", "HSE06 often makes so wide a gap too narrow, by a few tenths of an eV or, in the widest, by over 2 eV, so levels may lie further from one edge or both than is given, and one just inside the true gap may be missed."]}, "run_times": {"this_property": ["Our DFT code, r²SCAN single point (4 atoms, 196 k-points): 3 s on 4 vCPUs (AMD EPYC).", "Our DFT code, HSE06 single point with band energies (4 atoms, 108 k-points, bands at 3 k-points): 8 s on 16 vCPUs (AMD EPYC).", "Our DFT code, r²SCAN single point with band energies (4 atoms, 320 k-points, bands at 4 k-points): 5 s on 4 vCPUs (AMD EPYC).", "Our DFT code, r²SCAN DFPT Γ-point phonons, permittivity and Born charges with their ground state (4 atoms, 196 k-points, further k-points of its own for the field's response): 13 s on 4 vCPUs (AMD EPYC).", "pydefect, finite-size charge corrections, 9 runs: 2 to 3 s each on 4 vCPUs, summing to 22 s.", "Its runs, timed or not, include those on the perfect crystal, and the semilocal search for the defect's structures."]}}